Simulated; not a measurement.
{"formula": "Fe3NiAl4", "space_group": "P4/mmm", "property": "Bader charges", "method": {"name": "r²SCAN, with Bader's analysis of the density", "program": "our DFT code", "known_error": "In our tests on over 100 crystals, our DFT code's and VASP's mean charges of an element differed by 0.01 e in the median, and by about 0.3 e at most, in perchlorates, where our DFT code's match a calculation with all the electrons."}, "notes": ["Sites are numbered by element in the order of the structure's list, and are given only where an element's atoms differ by 0.05 e or more.", "A Bader charge is not an oxidation state: in a salt it's usually smaller, and in an alloy it also counts how the atoms share the space.", "Our own script averages the atoms' charges, and gives any maximum of the density on a bond between two like atoms of a non-metal or metalloid to those atoms.", "Electrons between the atoms, as in an electride, count as an atom's unless the density has a maximum there.", "The remaining notes are on the crystal's structure and ground state.", "r²SCAN puts the magnetic metals Cr, Fe and Co too low in energy beside many of their compounds, so one that has been made can seem unstable, most of all where that element is among its competing phases.", "r²SCAN can give a metal moments that are too large, or that the real one lacks, and can choose the wrong order."], "caution": "The crystal's structure or ground state is in some doubt; see the notes after the results.", "values": {"mean_charges_e": {"Fe": -0.96, "Ni": -2.04, "Al": 1.23}, "charges_of_unlike_sites_e": {"Al1": 0.97, "Al2": 1.5}, "mean_basin_volumes_Å3": {"Fe": 16.3, "Ni": 17.9, "Al": 8.5}}, "structure": {"cell": {"a": 2.669, "c": 14.122}, "sites": [["Fe", "1a", 0, 0, 0], ["Fe", "2g", 0, 0, 0.2581], ["Ni", "1b", 0, 0, 0.5], ["Al", "2h", 0.5, 0.5, 0.1291], ["Al", "2h", 0.5, 0.5, 0.387]], "relaxed_in": "r²SCAN", "starting_structure": "a calculated one from the Alexandria database"}, "ground_state": {"method": "r²SCAN", "program": "our DFT code", "energy_above_hull_meV_per_atom": 28, "magnetic_order": "ferrimagnetic"}, "notes_on_the_results": {"notes": ["The remaining notes are on the crystal's structure and ground state.", "The crystal's relaxation moved far from the starting structure.", "Against the structure on which the magnetic orders were first compared, the lowest one's relaxation strains the crystal by up to 8.6%."]}, "run_times": {"this_property": ["Our DFT code, r²SCAN single point with Bader charges (8 atoms, 900 k-points, spin-polarised): 57 s on 4 vCPUs (AMD EPYC)."]}}